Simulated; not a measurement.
{"formula": "W2Mn2Fe2GaAl", "space_group": "P-4m2", "property": "relaxed structure and formation energy", "method": {"name": "r²SCAN", "program": "our DFT code", "known_error": "On magnetic metals in our tests, it missed measured formation enthalpies by 0.08 eV per atom and volumes by 2% on average. Its competing phases and elements may have used any of our builds. Put on one zero, their energies agreed within 0.13 meV per atom in nine of ten, but about one magnetic run in fifty ended in another state."}, "notes": ["A learned potential took the relaxation's first steps, and DFT finished it. No distortion of lower symmetry was looked for, except any that an order of spins or orbitals brings, so the crystal may be unstable against one.", "The values with spin–orbit coupling rest on a further run, with no atom moved and the spins started along c. All the others leave it out. In our tests on six compounds, our DFT code and VASP differed by 0.01 eV per atom on average in the coupling's effect on the formation energy.", "The hull is built from a list of measured and predicted phases of these elements, in the same method. Most of those were relaxed by a learned potential and then loosely by DFT, which in a few left the potential's cell as it was.", "In our tests the cohesive energies of 22 transition metals missed by 0.4 eV per atom on average, and a compound carries its elements' errors in proportion.", "The states at the Fermi level are averaged over about 0.1 eV.", "A label such as W1 counts that element's sites, in the structure's order.", "Our list of phases has no other structure of this formula, so none was compared.", "r²SCAN puts the magnetic metals Cr, Fe and Co too low in energy beside many of their compounds, so one that has been made can seem unstable, most of all where that element is among its competing phases. In our tests, the formation energies of CoSb, Co₂P, Zr₂Co, HfCo₂, FeGe, FeSi and Cr₃Si lay about 0.1 to 0.2 eV per atom above measured ones, but those of Pt's alloys with Cr or Fe (CrPt₃, FePt, FePt₃ and Fe₃Pt) lay about as far below.", "r²SCAN can give a metal moments that are too large, or that the real one lacks, and can choose the wrong order."], "values": {"formation_energy_eV_per_atom": -0.029, "energy_above_hull_meV_per_atom": 129, "cohesive_energy_eV_per_atom": 4.8, "band_gap_eV": 0.0, "states_at_fermi_level_per_eV_per_atom": 0.29, "unenhanced_sommerfeld_coefficient_mJ_per_K2_per_mol_of_atoms": 0.68, "density_g_per_cm3": 10.76, "volume_Å3_per_atom": 13.24, "magnetic_order": "antiferromagnetic", "kind_of_order_is_decided_in_this_method": true, "net_moment_μB_per_formula_unit": 0.0, "formation_energy_with_spin_orbit_eV_per_atom": -0.019, "band_gap_with_spin_orbit_eV": 0.0, "states_at_fermi_level_with_spin_orbit_per_eV_per_atom": 0.29, "dimensions_of_bonding": 3, "is_polar": false, "nearest_neighbours_Å": {"Fe–Al": 2.58, "Mn–Ga": 2.58, "W–Fe": 2.58, "W–Mn": 2.58}, "neighbours": {"W1": "4 Mn at 2.58 Å, 4 Fe at 2.58 Å, 2 Al at 2.97 Å and 4 Ga at 2.99 Å", "W2": "4 Fe at 2.58 Å, 4 Mn at 2.58 Å, 2 Ga at 2.97 Å and 4 Al at 2.99 Å", "Mn": "4 W at 2.58 Å, 2 Al at 2.58 Å, 2 Ga at 2.58 Å and 6 Fe (2 at 2.97 and 4 at 2.99 Å)", "Fe": "4 W at 2.58 Å, 2 Al at 2.58 Å, 2 Ga at 2.58 Å and 6 Mn (2 at 2.97 and 4 at 2.99 Å)", "Ga": "4 Mn at 2.58 Å, 4 Fe at 2.58 Å and 6 W (2 at 2.97 and 4 at 2.99 Å)", "Al": "4 Fe at 2.58 Å, 4 Mn at 2.58 Å and 6 W (2 at 2.97 and 4 at 2.99 Å)"}, "lowest_mixture_of_other_formulas": [{"formula": "Fe3Al", "space_group": "R-3m", "share_of_atoms": 0.333, "formation_energy_eV_per_atom": -0.188, "structure_is_from": "our own calculations"}, {"formula": "W", "share_of_atoms": 0.25}, {"formula": "Mn3Ga", "space_group": "I4/mmm", "share_of_atoms": 0.167, "formation_energy_eV_per_atom": -0.172, "structure_is_from": "the Materials Project"}, {"formula": "Mn2GaAl", "space_group": "Pmmm", "share_of_atoms": 0.167, "formation_energy_eV_per_atom": -0.284, "structure_is_by_analogy": true}, {"formula": "MnGa", "space_group": "P4/mmm", "share_of_atoms": 0.083, "formation_energy_eV_per_atom": -0.236, "structure_is_from": "the Materials Project"}], "energy_above_that_mixture_meV_per_atom": 129}, "structure": {"cell": {"a": 4.222, "c": 5.941}, "sites": [["W", "1a", 0, 0, 0], ["W", "1c", 0.5, 0.5, 0.5], ["Mn", "2g", 0, 0.5, 0.25], ["Fe", "2g", 0, 0.5, 0.7495], ["Ga", "1b", 0.5, 0.5, 0], ["Al", "1d", 0, 0, 0.5]], "relaxed_in": "r²SCAN", "before_relaxation": {"source": "a calculated one from the Open Quantum Materials Database", "space_group": "P-4m2", "cell": {"a": 4.144, "c": 5.86}, "sites": [["W", "1a", 0, 0, 0], ["W", "1c", 0.5, 0.5, 0.5], ["Mn", "2g", 0, 0.5, 0.2504], ["Fe", "2g", 0, 0.5, 0.7496], ["Ga", "1b", 0.5, 0.5, 0], ["Al", "1d", 0, 0, 0.5]]}}, "notes_on_the_results": {"notes": ["The formation energy is relative to bcc W, antiferromagnetic δ-Mn (lower in r²SCAN than its usual form), ferromagnetic bcc Fe, α-Ga and fcc Al.", "Its electrons could fill whole bands, but these overlap the next by at least 0.95 eV."]}, "run_times": {"relaxation_and_ground_state": ["The learned potential PET-OMat, first guess at the structure, which DFT may not use (8 atoms): 9 s on 4 vCPUs (AMD EPYC).", "Our DFT code, r²SCAN single point, 3 runs (8 atoms, spin-polarised): from 26 s (96 k-points) to 58 s (392 k-points, light settings) on 4 vCPUs (AMD EPYC), summing to 2.3 min.", "Our DFT code, r²SCAN relaxation, 11 runs (spin-polarised): from 16 s (8 atoms, 384 k-points, 5 steps) to 49 s (16 atoms, 243 k-points, 8 steps) on 16 vCPUs (AMD EPYC), summing to 5.7 min.", "Our DFT code, r²SCAN relaxation (8 atoms, 384 k-points, 7 steps): 28 s on 4 vCPUs (AMD EPYC).", "Our DFT code, r²SCAN single point, 19 runs: from 11 s (8 atoms, 392 k-points, light settings) to 68 s (16 atoms, 196 k-points, spin-polarised, light settings) on 4 vCPUs (AMD EPYC), summing to 10 min.", "Our DFT code, r²SCAN single point, 6 runs (spin-polarised): from 16 s (16 atoms, 200 k-points, light settings) to 38 s (16 atoms, 432 k-points) on 16 vCPUs (AMD EPYC), summing to 2.1 min.", "Our DFT code, r²SCAN single point with band energies (8 atoms, 810 k-points, bands at 354 k-points, spin-polarised): 22 s on 16 vCPUs (AMD EPYC).", "Our DFT code, r²SCAN single point with density of states (8 atoms, 245 k-points, 1,960-point k-mesh for the density of states, spin-polarised): 16 s on 16 vCPUs (AMD EPYC).", "Our DFT code, r²SCAN+SOC single point with density of states (8 atoms, 245 k-points, 1,960-point k-mesh for the density of states): 63 s on 16 vCPUs (AMD EPYC).", "Together these used 3.4 vCPU-hours."]}}